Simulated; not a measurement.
{"formula": "Li4Ca2MgSi2N6", "space_group": "C2/m", "property": "point defect", "of": {"defect": "C on N's site", "site": ["N", "4i", 0.378, 0, 0.6873]}, "method": {"name": "r²SCAN supercell at one k-point, searched from several starting structures in PBEsol, corrected for its size, and set against HSE06's band edges", "program": "VASP 6.6.1, with our DFT code for the band edges and the permittivity, and pydefect 0.10.1 for the correction", "known_error": "Twenty-four acceptors' levels were 0.26 eV from measured ones on average, and mostly too deep; formation energies were 0.5 eV off for Schottky and Frenkel pairs, nearly all in halides, and a like calculation of neutral oxygen vacancies was 0.8 eV off."}, "notes": ["Charges from +1 to −1 were calculated, in a supercell of 90 atoms whose images lie 9.8 Å apart. There, at one mean-value k-point, away from Γ, VASP relaxed eleven defect structures with PBEsol, and then, with r²SCAN, the best at each charge that the defect held. A relaxation stops, often at its first step in the second functional, once it is predicted to gain under 4 meV more in the first or 8 meV in the second, and that gain is counted. One that runs out of steps may have up to 50 meV left. The size correction (after Kumagai and Oba) uses a static permittivity of 10 to 31 by axis. Of two sites it is on the one that is lowest at a charge of −1, by 0.66 eV in PBEsol. Its other charges were started only there, and on another site its levels may differ.", "The remaining notes are on the crystal's structure and ground state.", "The gap in r²SCAN is typically 20 to 30% too narrow, by our tests."], "caution": "Some of these results are doubtful; see the notes after them.", "structure": {"cell": {"a": 5.876, "b": 9.774, "c": 5.597, "beta": 94.88}, "sites": [["Li", "8j", 0.1611, 0.1711, 0.6244], ["Ca", "4g", 0, 0.3221, 0], ["Mg", "2a", 0, 0, 0], ["Si", "4i", 0.3213, 0, 0.3674], ["N", "4i", 0.378, 0, 0.6873], ["N", "8j", 0.1776, 0.1442, 0.2521]], "relaxed_in": "r²SCAN", "starting_structure": "a calculated one from the Materials Project"}, "values": {"host_band_gap_eV": 4.59, "stable_charges": [1, 0, -1], "transition_levels": [{"charges": "+1/0", "above_valence_band_eV": 0.47, "below_conduction_band_eV": 4.11}, {"charges": "0/-1", "above_valence_band_eV": 1.62, "below_conduction_band_eV": 2.97}], "formation_energy_with_fermi_level_at_valence_band_top_eV": {"+1": 1.06, "0": 1.54, "-1": 3.16}, "formation_energy_with_fermi_level_in_mid_gap_eV": 0.86, "growth_for_these_energies": {"favours_the_defect": "most", "chemical_potentials_from_elements_at_0_K_eV": {"C": -0.09, "N": -2.29}, "in_equilibrium_with": ["solid Li₂SiN₂ from our own calculations", "solid Ca₂C₃ from our own calculations", "solid Li₂CaC₃ from our own calculations", "solid Li₁₄MgSi₄ from the Materials Project", "solid MgSiN₂ from the Materials Project"]}, "unpaired_electrons": {"+1": 2, "0": 1, "-1": 0}, "capture_of_a_carrier": {"charge_before": 0, "captures": "electron", "zero_phonon_line_eV": 2.97, "relaxation_energy_eV": 0.75, "mean_phonon_energy_meV": 79, "huang_rhys_factor": 9.5, "classical_barrier_to_nonradiative_capture_eV": 1.63, "emission_peak_if_radiative_eV": 2.22, "emission_width_at_300_K_eV": 0.6}}, "ground_state": {"method": "r²SCAN", "program": "our DFT code", "energy_above_hull_meV_per_atom": 0, "magnetic_order": "none"}, "notes_on_the_results": {"notes": ["Aligned by the mean electrostatic potential, HSE06's valence-band top lies 0.61 eV below r²SCAN's, and its conduction-band bottom 0.18 eV above r²SCAN's, whose gap is 3.80 eV with the supercell's settings. Unless it is said below, a deep level stays put while those edges move, so its depth changes by that edge's shift.", "At a charge of −1, it has 2 Si at 1.85 to 1.88 Å, 2 Li at 2.14 Å, 1 Mg at 2.40 Å and 2 Ca at 2.50 Å, where N had 2 Si at 1.79 to 1.82 Å, 2 Li at 2.11 Å and 2 Ca at 2.53 Å. At a charge of 0, with one unpaired electron and 56% of the atoms' spin on one C, it has 2 Si at 1.89 to 1.94 Å, 2 Li at 2.21 Å, 1 Mg at 2.52 Å and 2 Ca at 2.56 Å, where N had 2 Si at 1.79 to 1.82 Å, 2 Li at 2.11 Å and 2 Ca at 2.53 Å. At a charge of +1, with two unpaired electrons and 51% of the atoms' spin on one C, it has 2 Si at 1.89 to 1.96 Å, 2 Li at 2.25 Å and 2 Ca at 2.61 Å, where N had 2 Si at 1.79 to 1.82 Å, 2 Li at 2.11 Å and 2 Ca at 2.53 Å.", "At a charge of 0 the defect can capture an electron from the conduction-band bottom, which frees 2.97 eV. The atoms then move, by 1.1 amu^½ Å in mass-weighted distance, and give 0.75 eV to phonons, so the emission peaks at 2.22 eV. Of that relaxation, 0.29 eV is the correction for the cell's size, mostly for the ions' polarisation beyond it. The motion and its forces are only those within the cell. By the forces that set off that motion, the phonons' mean energy is 79 meV, and so the Huang–Rhys factor is 9.5. That makes the band 0.57 eV wide at half its height in the cold, and 0.60 eV at 300 K. The two states' parabolas cross 1.6 eV up, which is the classical barrier to capture without light. Any error in HSE06's gap passes into these energies. Stiff modes rule the phonons' mean energy, so the Huang–Rhys factor is a lower bound. In our tests in GaN, this method's emission peaks were 0.15 to 0.9 eV too low.", "N₂ is taken as no richer than at 1000 K and 1 bar, and all else is at 0 K. With the Fermi level less than 1.43 eV below the conduction-band bottom its energy is below zero, so it would form until it had pushed the Fermi level back.", "The level (+1/0) lies inside r²SCAN's own valence band, and would leave the gap if it moved with that edge to HSE06's. By this method, the last hole at a charge of +1 is bound hardly more deeply, if at all, than one that traps itself in the perfect crystal, which gains 0.39 eV with its self-interaction avoided. So it may belong or pass to the host, and that charge may not be stable. Each charge's spin was chosen at a k-point that splits degenerate levels, and in PBEsol unless another came close there, so a higher one may be the true one. Only the nearest neighbours are listed, so longer bonds may be left out. HSE06 often makes so wide a gap too narrow, by a few tenths of an eV or, in the widest, by over 2 eV, so levels may lie further from one edge or both than is given, and one just inside the true gap may be missed. The edges' error also passes into the formation energies of charged states, and of those with a shallow or localised carrier."]}, "run_times": {"this_property": ["Our DFT code, r²SCAN single point (15 atoms, 60 k-points): 8 s on 4 vCPUs (AMD EPYC).", "Our DFT code, HSE06 single point with band energies (15 atoms, 36 k-points, bands at 5 k-points): 34 s on 16 vCPUs (AMD EPYC).", "Our DFT code, r²SCAN single point with band energies (15 atoms, 126 k-points, bands at 4 k-points): 12 s on 4 vCPUs (AMD EPYC).", "Our DFT code, r²SCAN DFPT Γ-point phonons, permittivity and Born charges with their ground state (15 atoms, 60 k-points, further k-points of its own for the field's response): 26 s on 16 vCPUs (AMD EPYC).", "Our DFT code, r²SCAN DFPT Γ-point phonons with their ground state (15 atoms, 240 k-points): 39 s on 16 vCPUs (AMD EPYC).", "pydefect, finite-size charge corrections, 14 runs: 2 s each on 4 vCPUs (Intel Xeon), summing to 28 s.", "Its runs, timed or not, include those on the perfect crystal, and any on an element, but not those behind its hull of competing phases."]}}